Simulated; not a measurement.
{"material": "amorphous SiO₂/largely crystalline HfO₂ with an oxide layer of 75% Eu and 25% La", "family": "dipole layers between amorphous silica and largely crystalline hafnia", "design": {"dopant": "Eu", "codopant": "La", "share": 25}, "added_cations_1e14_per_cm2": {"Eu": 5.44, "La": 1.81}, "method": "Learned potentials made this structure. NEP89 quenched the two films, and PET-MAD relaxed them, and then, with every mass set to 25 u, melted the middle of the stack at 5000 K, held it at 3200 K for 4.5 ps, cooled it to 1400 K in 9 ps and then to 100 K, and relaxed it. r²SCAN in VASP at 420 eV (PAW, Γ point, dipole correction) then relaxed it for up to 12 steps, towards 0.12 eV/Å. Atoms tagged 0 stayed where the potentials put them, and those tagged 2 moved as one body. A threshold shift is the vacuum step of a blank, which is the same stack with a layer of HfO₂, less this stack's. The learned potential is poor for open 4f shells, so it melted Y in place of Eu, and only the DFT relaxation tells the two apart. There Eu is trivalent, with its 4f electrons held in the core, so their levels are left out of the gap. Our DFT code has no PAW file of Eu, Gd or Yb with 4f in the core, so VASP calculated these cells. The undoped ones are our DFT code's.", "check_against_measurements": "This method missed its check: for six elements, differences between mean shifts were 0.32 V off, where 0.25 was allowed and predicting no change gives 0.44. That supports a large change's direction, and not its size. The other quantities are unchecked. No measured shift was compared for Eu.", "limits": "There is no silicon channel, gate metal or fixed charge, and the layer was put at the interface by hand. The potentials have no explicit long-range electrostatics. PET-MAD's energies favour large dipoles more than r²SCAN's do, so it probably exaggerates differences between layers. The slab's free faces can set its gap. The melt's height is fixed by an assumed volume for each oxide, which the added thickness mostly repeats.", "note": "This is one small glass. Its step scatters from glass to glass by 0.6 to 1.2 V, depending on the layer, so only the mean of many is a prediction. A state's shares are of its weight inside VASP's PAW spheres, and another division would give other shares.", "zero_of_the_shifts": "The blank only adds HfO₂ to HfO₂, which should shift nothing, yet its vacuum step lies 0.26 ± 0.05 V from that of the stack with no layer, for an unknown cause. So the zero of these shifts is unsure by about that much, and those from the blank were mostly more negative than the measured ones.", "threshold_shift_of_all_cells_V": {"mean": -0.453, "standard_error": 0.068, "cells": 128, "mean_from_the_stack_with_no_layer": -0.188}, "r2SCAN": {"vacuum_step_hafnia_less_silica_eV": -1.882, "slab_gap_eV": 3.628, "highest_filled_state_shares": {"O": 0.96, "Si": 0.01, "Hf": 0.0, "La": 0.0, "Eu": 0.03}, "lowest_empty_state_shares": {"O": 0.13, "Si": 0.0, "Hf": 0.86, "La": 0.0, "Eu": 0.01}, "threshold_shift_V": 0.592, "largest_force_left_eV_per_angstrom": 0.31, "dopants": {"Eu": {"effective_coordination_number": 5.52, "oxygen_bond_angstrom": 2.347, "share_of_its_oxygens_on_Si": 0.39, "share_of_its_oxygens_on_Hf": 0.73}, "La": {"effective_coordination_number": 5.75, "oxygen_bond_angstrom": 2.485, "share_of_its_oxygens_on_Si": 0.29, "share_of_its_oxygens_on_Hf": 0.71}}, "Si_O_Si_bridges": 40, "oxygens_on_one_Si": 15, "O_O_bonds": 0}, "structure_from_the_learned_potentials": {"cell_angstrom": [10.5, 10.5, 29.0], "elements": "O O O Si O Si Si Si Si O O O Si O O Si O O Si O Si O O Si O Si O Si O Si O O O O O Si O O Si O Si O O O O O O Si O O O O O O O Si O Si Si Si Si O Si O O O O O Si O O O O Hf O Hf Hf O O O O O O O O O Hf Hf O O O Hf O Hf O O O O Hf O Hf O O O Hf O Hf Hf O O O O Hf Hf Hf O Hf Hf O Hf O O O Hf Hf Hf O O O Hf O Hf O O O O O O O O Hf O O O O La O O O O O Eu O O Eu Eu O Eu Eu O O Eu O La", "tags": "10100111100101111100001100001000111111010101001000010001111010110101010022122122122221112121112222212211211121221221111211112212122111212111122211111111111111111111", "positions_angstrom": [[2.405, 4.913, 10.249], [8.64, 5.703, 7.381], [1.828, 9.682, 8.978], [5.654, 4.928, 6.572], [6.681, 10.021, 8.681], [6.28, 1.093, 8.98], [2.48, 6.06, 11.395], [4.733, 6.61, 13.328], [1.38, 4.661, 9.027], [6.353, 4.644, 8.018], [8.553, 8.902, 7.263], [9.464, 3.001, 11.715], [1.719, 0.686, 8.362], [8.724, 4.909, 14.03], [4.938, 0.37, 14.169], [8.352, 8.982, 14.458], [3.034, 0.221, 11.484], [2.375, 2.139, 15.29], [2.967, 1.622, 5.793], [2.766, 3.223, 5.482], [8.082, 9.222, 8.76], [2.188, 3.916, 7.851], [8.866, 9.278, 10.079], [1.819, 1.336, 11.289], [8.873, 7.211, 5.234], [7.969, 4.474, 8.228], [9.904, 9.843, 5.222], [2.728, 4.519, 6.436], [9.989, 5.4, 11.539], [0.227, 0.651, 5.763], [0.451, 7.987, 6.604], [4.494, 1.259, 5.3], [7.547, 1.646, 9.758], [6.34, 6.32, 13.144], [8.156, 4.54, 9.802], [2.694, 8.344, 9.261], [1.64, 1.622, 9.682], [5.414, 9.648, 11.84], [8.563, 2.838, 5.84], [2.13, 2.616, 12.226], [8.208, 5.837, 5.81], [4.95, 0.966, 9.914], [2.876, 1.287, 7.387], [9.309, 9.915, 13.565], [8.455, 3.114, 7.454], [5.592, 3.574, 5.706], [4.035, 6.249, 11.912], [9.53, 8.482, 6.05], [0.432, 0.506, 7.379], [6.58, 5.996, 5.763], [1.726, 0.815, 5.101], [2.144, 7.443, 10.538], [4.114, 5.325, 6.697], [0.811, 6.047, 8.39], [7.326, 1.817, 5.425], [5.381, 9.488, 13.445], [7.038, 1.384, 12.759], [4.373, 10.197, 10.726], [6.104, 1.657, 13.997], [1.43, 6.865, 7.138], [7.577, 6.051, 14.146], [1.761, 5.754, 5.987], [9.507, 4.194, 10.61], [0.086, 3.816, 9.452], [8.563, 4.352, 5.155], [8.569, 7.343, 14.357], [5.712, 1.647, 7.539], [4.135, 8.923, 9.731], [5.797, 2.002, 5.968], [4.443, 8.181, 13.781], [2.737, 7.598, 7.768], [9.898, 2.016, 5.459], [8.203, 3.078, 22.086], [9.677, 10.077, 23.47], [6.782, 1.399, 20.27], [9.679, 3.077, 23.47], [1.84, 8.327, 22.367], [6.846, 8.126, 20.196], [0.473, 4.825, 23.838], [2.953, 6.577, 22.082], [4.706, 7.024, 17.397], [5.674, 6.579, 21.889], [8.532, 1.328, 23.899], [3.28, 4.827, 23.896], [8.201, 6.58, 22.086], [9.816, 5.164, 19.42], [5.945, 3.22, 19.69], [0.591, 2.76, 16.11], [0.472, 8.328, 23.841], [4.035, 5.76, 14.514], [5.673, 10.077, 21.889], [6.318, 10.088, 19.484], [9.643, 7.937, 19.981], [0.771, 6.69, 19.496], [0.426, 3.076, 21.882], [5.721, 1.327, 23.845], [2.955, 3.077, 22.082], [8.532, 8.329, 23.899], [4.427, 3.076, 23.472], [7.533, 6.184, 17.952], [7.09, 1.328, 22.374], [3.279, 1.328, 23.896], [6.96, 5.607, 15.582], [1.344, 3.182, 18.091], [7.092, 4.828, 22.372], [10.447, 2.478, 14.18], [8.119, 6.523, 19.76], [2.581, 10.295, 19.33], [0.424, 10.076, 21.883], [1.731, 4.748, 20.262], [0.424, 6.578, 21.884], [8.533, 4.83, 23.898], [9.751, 10.14, 19.995], [7.088, 8.328, 22.376], [1.842, 4.825, 22.367], [7.21, 4.787, 20.337], [5.729, 5.338, 17.154], [3.066, 4.167, 18.673], [6.494, 3.391, 17.796], [4.424, 10.077, 23.473], [4.415, 9.388, 19.53], [8.59, 9.27, 16.042], [0.651, 9.801, 18.667], [10.424, 9.23, 16.833], [1.841, 1.328, 22.366], [9.677, 6.578, 23.47], [2.087, 8.217, 20.21], [5.721, 4.826, 23.843], [9.323, 3.354, 17.012], [4.424, 6.576, 23.473], [5.676, 3.076, 21.888], [10.435, 4.298, 13.201], [0.118, 7.163, 17.468], [0.75, 4.748, 15.349], [3.279, 8.327, 23.895], [6.052, 0.466, 17.782], [0.472, 1.328, 23.838], [9.518, 1.636, 19.663], [3.882, 4.311, 16.832], [4.134, 2.522, 19.118], [0.171, 3.207, 19.746], [2.952, 10.077, 22.083], [8.201, 10.078, 22.086], [5.72, 8.327, 23.848], [1.208, 8.92, 15.424], [2.6, 6.84, 16.104], [2.952, 0.211, 17.538], [1.695, 1.36, 20.272], [6.83, 9.14, 14.005], [8.285, 10.005, 18.719], [6.846, 1.619, 15.438], [8.684, 0.86, 11.522], [4.849, 5.06, 19.288], [0.501, 0.597, 11.889], [4.264, 7.212, 19.658], [3.143, 3.678, 13.855], [10.345, 0.792, 16.328], [9.203, 5.438, 16.547], [0.734, 0.373, 14.074], [5.088, 2.914, 14.05], [1.757, 5.454, 12.759], [8.051, 1.408, 17.151], [2.453, 6.242, 18.389], [4.437, 1.649, 16.6]]}, "structure_after_r2SCAN": {"cell_angstrom": [10.5, 10.5, 29.0], "elements": "O O O Si O Si Si Si Si O O O Si O O Si O O Si O Si O O Si O Si O Si O Si O O O O O Si O O Si O Si O O O O O O Si O O O O O O O Si O Si Si Si Si O Si O O O O O Si O O O O Hf O Hf Hf O O O O O O O O O Hf Hf O O O Hf O Hf O O O O Hf O Hf O O O Hf O Hf Hf O O O O Hf Hf Hf O Hf Hf O Hf O O O Hf Hf Hf O O O Hf O Hf O O O O O O O O Hf O O O O La O O O O O Eu O O Eu Eu O Eu Eu O O Eu O La", "tags": "10100111100101111100001100001000111111010101001000010001111010110101010022122122122221112121112222212211211121221221111211112212122111212111122211111111111111111111", "positions_angstrom": [[2.416, 4.937, 10.239], [8.64, 5.703, 7.381], [1.848, 9.694, 8.981], [5.654, 4.928, 6.572], [6.681, 10.021, 8.681], [6.29, 1.102, 8.964], [2.485, 6.103, 11.362], [4.777, 6.709, 13.257], [1.387, 4.665, 9.023], [6.353, 4.644, 8.018], [8.553, 8.902, 7.263], [9.511, 3.067, 11.73], [1.719, 0.686, 8.362], [8.693, 4.911, 13.988], [5.015, 0.445, 14.122], [8.463, 9.0, 14.396], [3.078, 0.167, 11.459], [2.429, 2.239, 15.296], [2.967, 1.622, 5.793], [2.766, 3.223, 5.482], [8.082, 9.222, 8.76], [2.188, 3.916, 7.851], [8.877, 9.272, 10.075], [1.903, 1.32, 11.244], [8.873, 7.211, 5.234], [7.969, 4.474, 8.228], [9.904, 9.843, 5.222], [2.728, 4.519, 6.436], [9.983, 5.473, 11.517], [0.227, 0.651, 5.763], [0.451, 7.987, 6.604], [4.494, 1.259, 5.3], [7.569, 1.669, 9.706], [6.373, 6.393, 13.048], [8.165, 4.564, 9.802], [2.712, 8.356, 9.248], [1.696, 1.65, 9.66], [5.526, 9.68, 11.796], [8.563, 2.838, 5.84], [2.251, 2.546, 12.232], [8.208, 5.837, 5.81], [4.961, 0.974, 9.898], [2.876, 1.287, 7.387], [9.405, 9.974, 13.541], [8.455, 3.114, 7.454], [5.592, 3.574, 5.706], [4.043, 6.308, 11.87], [9.53, 8.482, 6.05], [0.432, 0.506, 7.379], [6.58, 5.996, 5.763], [1.726, 0.815, 5.101], [2.132, 7.479, 10.522], [4.114, 5.325, 6.697], [0.811, 6.047, 8.39], [7.326, 1.817, 5.425], [5.489, 9.566, 13.408], [7.077, 1.455, 12.72], [4.434, 10.184, 10.702], [6.182, 1.74, 13.977], [1.43, 6.865, 7.138], [7.61, 6.114, 14.051], [1.761, 5.754, 5.987], [9.518, 4.242, 10.609], [0.094, 3.828, 9.461], [8.563, 4.352, 5.155], [8.662, 7.369, 14.172], [5.712, 1.647, 7.539], [4.167, 8.907, 9.718], [5.797, 2.002, 5.968], [4.512, 8.276, 13.718], [2.737, 7.598, 7.768], [9.898, 2.016, 5.459], [8.268, 3.225, 21.984], [9.742, 10.224, 23.369], [6.858, 1.554, 20.186], [9.744, 3.224, 23.369], [1.905, 8.474, 22.266], [6.912, 8.261, 20.125], [0.538, 4.972, 23.736], [3.018, 6.724, 21.981], [4.805, 7.16, 17.32], [5.739, 6.726, 21.787], [8.597, 1.475, 23.797], [3.346, 4.974, 23.795], [8.266, 6.727, 21.985], [9.896, 5.337, 19.336], [5.996, 3.362, 19.608], [0.647, 2.868, 16.07], [0.537, 8.475, 23.739], [4.092, 5.889, 14.47], [5.738, 10.224, 21.788], [6.368, 10.231, 19.439], [9.711, 8.076, 19.891], [0.85, 6.835, 19.407], [0.491, 3.223, 21.781], [5.786, 1.474, 23.744], [3.02, 3.224, 21.98], [8.597, 8.476, 23.798], [4.492, 3.223, 23.371], [7.571, 6.324, 17.914], [7.155, 1.475, 22.273], [3.345, 1.475, 23.794], [6.987, 5.788, 15.518], [1.462, 3.308, 18.011], [7.157, 4.975, 22.271], [10.526, 2.582, 14.152], [8.201, 6.658, 19.694], [2.629, 10.44, 19.269], [0.489, 10.223, 21.782], [1.803, 4.874, 20.174], [0.489, 6.725, 21.782], [8.598, 4.977, 23.796], [9.792, 10.256, 19.932], [7.153, 8.476, 22.274], [1.907, 4.972, 22.266], [7.279, 4.929, 20.256], [5.813, 5.474, 17.085], [3.144, 4.321, 18.579], [6.585, 3.528, 17.729], [4.489, 10.224, 23.372], [4.467, 9.565, 19.471], [8.758, 9.161, 15.989], [0.703, 9.945, 18.63], [10.555, 9.38, 16.777], [1.906, 1.474, 22.265], [9.742, 6.725, 23.368], [2.141, 8.365, 20.139], [5.786, 4.973, 23.741], [9.465, 3.518, 17.076], [4.49, 6.723, 23.371], [5.741, 3.223, 21.787], [10.433, 4.386, 13.195], [0.254, 7.326, 17.423], [0.767, 4.832, 15.28], [3.344, 8.474, 23.793], [6.079, 0.61, 17.767], [0.537, 1.475, 23.736], [9.62, 1.767, 19.575], [3.978, 4.445, 16.76], [4.202, 2.671, 19.045], [0.256, 3.343, 19.628], [3.017, 10.224, 21.982], [8.266, 10.225, 21.985], [5.785, 8.474, 23.746], [1.366, 9.044, 15.405], [2.744, 7.054, 16.053], [2.991, 0.309, 17.476], [1.776, 1.526, 20.192], [6.914, 9.193, 14.019], [8.32, 10.143, 18.686], [6.934, 1.684, 15.406], [8.745, 0.861, 11.475], [4.937, 5.171, 19.2], [0.556, 0.618, 11.804], [4.357, 7.348, 19.639], [3.191, 3.775, 13.829], [10.396, 0.907, 16.295], [9.298, 5.635, 16.483], [0.91, 0.488, 14.0], [5.174, 3.002, 14.078], [1.762, 5.505, 12.719], [8.129, 1.592, 17.191], [2.546, 6.373, 18.332], [4.514, 1.769, 16.554]]}, "run_times": ["melt and quench of 2 cells with the learned potential PET-MAD, 64 runs (164 atoms): 1,841 to 7,386 s each on 4 vCPUs (AMD EPYC, Intel Xeon).", "r²SCAN relaxation in VASP, 128 runs (164 atoms): 1,684 to 7,032 s each on 16 vCPUs (AMD EPYC, Intel Xeon).", "HSE06 single point in VASP, 4 runs (164 atoms): 1,469 to 5,395 s each on 16 vCPUs (AMD EPYC, Intel Xeon)."]}